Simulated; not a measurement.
{"formula": "Cs2TlSn2Br7", "space_group": "I4/mmm", "property": "effective masses", "method": {"name": "r²SCAN+rVV10 without spin–orbit coupling or phonons, as the bare bands' conductivity masses, averaged over each edge's carriers at 300 K", "program": "The DFT code and BoltzTraP2 26.3.1", "known_error": "Without spin–orbit coupling, masses in compounds of Tl, Pb, Bi, Po or At can be far off, and in our tests on two lead chalcogenides were about four times the measured ones or more."}, "notes": ["A carrier's mass is the harmonic mean over directions.", "The distance to the next band is the least at one k-point, among the states within 0.1 eV of the edge.", "Spin–orbit coupling on its heavy atoms can change the masses markedly.", "Values are capped at 50 mₑ. A heavier mass is only rough, and the interpolation's noise can make it far too light.", "Coordinates of k are in the reciprocal axes of the conventional cell.", "The remaining notes are on the crystal's structure and ground state.", "Without spin–orbit coupling, the gap in r²SCAN+rVV10 of a halide of Tl or Pb is typically about 10% too narrow.", "With spin–orbit coupling a gap in r²SCAN+rVV10 is usually too narrow, so it needn't be nearer the real one than the gap without."], "values": {"electron_mass_mₑ": 0.27, "electron_masses_by_direction_mₑ": {"in the ab plane": 0.18, "along c": 10}, "electron_density_of_states_mass_mₑ": 0.84, "effective_density_of_conduction_states_at_300_K_per_cm3": 1.9e+19, "conduction_bottom_at": "zone-boundary point k = (0.5, 0.5, 0)", "distance_to_the_next_conduction_band_eV": 0.0, "hole_mass_mₑ": 0.18, "hole_masses_by_direction_mₑ": {"in the ab plane": 0.12, "along c": "over 50"}, "hole_density_of_states_mass_mₑ": 0.49, "effective_density_of_valence_states_at_300_K_per_cm3": 8.5e+18, "valence_top_at": "zone-boundary point k = (0.5, 0.5, 0)", "distance_to_the_next_valence_band_eV": 0.26}, "structure": {"cell": {"a": 5.726, "c": 28.973}, "sites": [["Cs", "4e", 0, 0, 0.1776], ["Tl", "2a", 0, 0, 0], ["Sn", "4e", 0, 0, 0.4005], ["Br", "2b", 0, 0, 0.5], ["Br", "4e", 0, 0, 0.2998], ["Br", "8g", 0, 0.5, 0.0908]], "relaxed_in": "r²SCAN+rVV10", "starting_structure": "a calculated one from the Alexandria database"}, "ground_state": {"method": "r²SCAN+rVV10", "program": "dft", "energy_above_hull_meV_per_atom": 60, "magnetic_order": "none"}, "notes_on_the_results": {"notes": ["Holes, whose edge lies at the zone-boundary point k = (0.5, 0.5, 0): 0.12 mₑ in the ab plane and 14000 along c, with a harmonic mean of 0.18. Their density-of-states mass, with all bands and valleys, is 0.49 mₑ. At the edge's own wavevector, the next band lies 0.27 eV lower. Among the states within 0.1 eV of the edge, that vertical distance falls to about 0.26 eV."]}, "run_times": {"this_property": ["r²SCAN+rVV10 single point with band energies, 2 runs (12 atoms, 25 k-points): 13 s (bands at 1 k-point) and 29 s (bands at 18 k-points) on 4 vCPUs (Intel Xeon).", "r²SCAN+rVV10 single point with band energies, 5 runs (12 atoms, 25 k-points): from 9 s (bands at 47 k-points) to 40 s (bands at 320 k-points) on 16 vCPUs (Intel Xeon), summing to 2.0 min.", "BoltzTraP2, band interpolation and Boltzmann transport (12 atoms, 6 bands, 382 irreducible k-points): 6 s on 4 vCPUs (AMD EPYC).", "Together these used 35 vCPU-minutes."]}}